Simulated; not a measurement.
{"property": "binding of a point defect to a dislocation", "host": "ZnO", "host_structure": "wurtzite", "dislocation": "perfect basal screw dislocation", "burgers_vector": "1/3⟨11-20⟩, 3.24 Å long", "line": "⟨11-20⟩", "form": "shuffle set, in the middle of a six-membered ring (rings as seen along the line)", "defect": "Al in place of Zn", "series": ["Substitutes for Zn, and its vacancy, at the perfect basal screw dislocation (shuffle set) in ZnO, by defect", "Al in place of Zn at the dislocations of ZnO, by dislocation"], "definition": "The defect's energy in the perfect crystal less that at its best place found at the core, each over the same cell without it, so that a positive value means attraction. The defect is defined by the atoms added and removed, and may take any shape. The main value has the Fermi level at the middle of each method's own gap, and on each side the charge that HSE06 makes stable there, among those found. The cores' own bands keep their filling.", "cell": "A periodic cell of 576 atoms, 12.9 Å long along the line, has two straight dislocations of opposite sign. Each lies 16 Å from the nearest other, and the cell was strained to cancel its mean stress, except along the line. They were begun undissociated, and the cell is too small for widely split partials. One dislocation takes the defect.", "method": "Plane-wave PAW DFT in our DFT code, at 0 K, with no vibrations or spin–orbit coupling. Every run has a cutoff of 330 eV (the middle of its fade, and below the program's default for many elements) and Gaussian smearing of 0.01 eV. r²SCAN relaxed the structures, at its own lattice. The values in HSE06 and a dielectric-dependent r²SCAN hybrid (23.0% exact exchange, which is 1/ε∞ in r²SCAN) are single points on those. Each supercell's energy follows our DFT code's search for lower electronic states, magnetic ones included. The reference is a perfect supercell of 576 atoms with the same length along the line. Forces are under 0.02 eV/Å, at the k-point (¼, ¼, ¼). Charged cells have Kumagai and Oba's correction, with r²SCAN's static permittivity (a mean of 9.1), and the two cells are aligned by the potential at the atoms farthest from the cores. A charge counts only where our own test finds its carriers bound to the defect, and not spread through the cell or along a core. A carrier that only a hybrid's own relaxation would trap is missed.", "search": "At the core the learned potential PET-MAD made 57 relaxations, from unlike sites and from random leaps. At each charge of the main search another learned potential relaxed 36 starts. DFT relaxed 14 structures: the lowest of those and some sites picked for their strain or bonding, and at other charges its own lowest and some with a bond opened. The perfect crystal was searched likewise, with 3 in DFT.", "known_errors": "This kind of calculation missed its small check against measurements. In Si, r²SCAN binds neutral O 44% and neutral B 90% more strongly than measured, and neutral Au 53% more weakly, though measurements average over sites. A weaker check of sites, mostly against images of nitride alloys, passed with 9 of 10: in eight cases in GaN, AlN and diamond (four from one experiment) r²SCAN puts the solute on the observed side of the core, as its size alone would, and in GaN it picks the dislocation that gathers more Al, but not the one that gathers more Mg. Binding energies in other hosts, and the charge levels, are unchecked. In 15 repeats, a cell with 1.8 times the atoms changed r²SCAN's binding by 0.025 eV (3%) on average, and by up to 0.08 eV (20%) for a charged dopant in GaAs. In 5, a longer line changed it by 0.016 eV (1%) on average. In 29 random cases, two searches from different seeds, one twice as wide and neither with exchanges of atoms, gave main values within 0.05 eV in 25. For a vacancy and an interstitial in SiC they differed by 0.6 and 0.7 eV (19 and 66%). In 6 cases the energy at some charge differed by over 0.1 eV, so the other charges and the levels are less sure. On 67 bindings in 14 semiconductors, r²SCAN in VASP differed by 0.024 eV (2%) on average, and at most by 0.18 eV (43%), for Cu in InP. That leaves out five in which VASP ended in another spin state, and those in which it gave no value. In 58 tests of r²SCAN, PBEsol and RPBE on small cells, these settings gave forces within 0.5% of those at 600 eV with the default cores.", "charge": {"at_the_core": 1, "in_the_perfect_crystal": 1}, "binding_energy_eV": {"r²SCAN": 0.03, "HSE06": 0.04, "dielectric-dependent r²SCAN hybrid": 0.04}, "agreement": "At least one is within 0.03 eV of zero, so the sign is unsure. They span 0.01 eV, or 27% of their mean size.", "by_charge": {"+1": {"r²SCAN at the core": "4 O at 1.78–1.80 Å, 0.0 μB", "r²SCAN in the perfect crystal": "4 O at 1.79 Å, 0.0 μB", "binding_eV": {"r²SCAN": 0.03, "HSE06": 0.04}}, "0": {"r²SCAN at the core": "leaves electrons in a band", "r²SCAN in the perfect crystal": "leaves electrons in a band"}, "−1": {"r²SCAN at the core": "leaves electrons in a band", "r²SCAN in the perfect crystal": "leaves electrons in a band"}}, "charge_levels": {"about": "Transitions between the charges that count, in eV above the perfect crystal's valence edge, so with no shallow, hydrogen-like ones. HSE06 has only the charges that r²SCAN makes stable, or nearly so, in or near its gap, at the core or in the crystal. The core's are given only within the window in which the clean core stays neutral, as judged by the clean array's bands and by opening a bond to trap two carriers, with like trials of one.", "r²SCAN": {"crystal's_gap": 1.26, "in_the_perfect_crystal": "none found", "window": [0.01, 1.19], "at_the_core": "none found", "binding_eV_with_the_Fermi_level_at_the_window's_ends": [0.03, 0.03]}, "HSE06": {"crystal's_gap": 2.54, "in_the_perfect_crystal": "none found", "window": [0.03, 2.46], "at_the_core": "none found", "binding_eV_with_the_Fermi_level_at_the_window's_ends": [0.04, 0.04]}}, "by_place": {"about": "r²SCAN's binding at each unlike place that it relaxed, with the charge +1 there and in the perfect crystal.", "columns": ["x from the core's middle (Å)", "y", "the clean site's volume (% over the crystal's)", "nearest atoms", "binding (eV)"], "rows": [[-3.8, 1.7, -0.5, "4 O at 1.78–1.80 Å", 0.03], [1.8, -3.5, -0.8, "4 O at 1.79–1.81 Å", 0.03], [7.4, -8.7, -0.2, "4 O at 1.79 Å", 0.01, "between the dislocations"], [3.7, -0.9, -0.4, "4 O at 1.78–1.81 Å", -0.02], [-1.0, -3.5, 0.2, "4 O at 1.79–1.80 Å", -0.08], [0.9, 4.2, -0.1, "4 O at 1.79–1.81 Å", -0.13], [-1.0, 1.7, -1.4, "4 O at 1.78–1.83 Å", -0.29], [-1.9, -0.9, -2.4, "4 O at 1.78–1.83 Å", -0.29]]}, "structures_in_r²SCAN": {"about": "Of the main states. Atoms are given in Å from the guest, with z along the line, and at the core y normal to (0001). The crystal's nearest neighbours are 1.97 Å apart. A Löwdin charge depends on its basis, and suits only a comparison of the two places.", "clean_core": {"period_ang": 3.24, "in_6.47_ang_of_line": {"rings_of_3_4_5_or_7_atoms": {}, "atoms_without_their_four_usual_neighbours": {}}, "shortest_and_longest_bonds_ang": {"Zn–O": [1.96, 2.06]}, "least_and_greatest_bond_angle_deg": [88, 132]}, "at_the_core": {"ang_from_the_core's_middle": 4.2, "clean_site's_Voronoi_volume_percent_over_the_crystal's": -0.5, "clean_site's_neighbours": {"O": 4}, "electron's_potential_energy_at_the_clean_site_over_the_far_atoms'_eV": -0.01, "nearest_atoms": "4 O at 1.78–1.80 Å", "ang_off_its_site": 0.04, "host_atoms_that_moved_over_0.3_bonds": 0, "Lowdin_charge_e": 1.08, "moment_added_to_the_cell_muB": 0.0, "charge_correction_eV": 0.1, "atoms": ["Al 0.00 0.00 0.00", "O 1.67 -0.60 -0.13", "O -0.88 -0.59 -1.44", "O 0.01 1.79 -0.11", "O -0.85 -0.56 1.49", "Zn -0.90 -2.63 -1.19", "Zn -0.93 2.60 1.50", "Zn 2.83 -0.05 1.44", "Zn -2.82 0.00 -1.50", "Zn 1.89 2.56 -0.33", "Zn 0.00 0.00 -3.21", "O 0.06 -3.21 0.43", "Zn -0.93 2.59 -1.75", "Zn 0.01 0.00 3.27", "Zn 1.90 -2.59 0.62", "Zn -2.79 0.00 1.72", "Zn 2.84 -0.05 -1.84", "Zn -0.88 -2.58 2.03"]}, "in_the_perfect_crystal": {"nearest_atoms": "4 O at 1.79 Å", "ang_off_its_site": 0.01, "host_atoms_that_moved_over_0.3_bonds": 0, "Lowdin_charge_e": 1.1, "moment_added_to_the_cell_muB": 0.0, "charge_correction_eV": 0.1, "atoms": ["Al 0.00 0.00 0.00", "O 1.70 -0.57 0.00", "O -0.85 -0.57 1.47", "O -0.85 -0.57 -1.47", "O 0.00 1.79 0.00", "Zn 1.87 2.60 0.00", "Zn -0.93 2.60 1.62", "Zn -0.93 2.60 -1.62", "Zn -0.93 -2.62 -1.61", "Zn -0.93 -2.62 1.61", "Zn 1.87 -2.62 0.00", "O 0.00 -3.22 0.00", "Zn -2.81 0.00 1.61", "Zn -2.81 0.00 -1.61", "Zn 2.80 0.00 1.63", "Zn 2.80 0.00 -1.63", "Zn 0.01 0.00 3.24", "Zn 0.01 0.00 -3.24"]}}, "run_times": ["r²SCAN relaxation of the host alone in the dipole's cell, with a search for lower electronic states, in our DFT code (576 atoms): 30 s on one H100.", "a search of a defect's sites and shapes, with the learned potential PET-MAD, 2 runs (576 atoms): 211 to 241 s each on 16 vCPUs (Intel Xeon).", "r²SCAN relaxation of the defect in the dipole's cell, with a search for lower electronic states, in our DFT code, 14 runs (576 atoms): 30 to 45 s each on one H100.", "relaxations with a learned potential, and not DFT, 6 runs (576 atoms): 4 to 7 s each on one shared H100.", "HSE06 single point of the defect in the dipole's cell, with a search for lower electronic states, in our DFT code (576 atoms): 72 s on one H100.", "HSE06 single point of the host alone in the dipole's cell, with a search for lower electronic states, in our DFT code (576 atoms): 65 s on one H100.", "r²SCAN relaxation of carriers that the clean core traps, in the dipole's cell, with a search for lower electronic states, in our DFT code, 4 runs (576 atoms): 35 to 72 s each on one H100.", "dielectric-dependent r²SCAN hybrid single point of the defect in the dipole's cell, with a search for lower electronic states, in our DFT code (576 atoms): 79 s on one H100.", "dielectric-dependent r²SCAN hybrid single point of the host alone in the dipole's cell, with a search for lower electronic states, in our DFT code (576 atoms): 84 s on one H100.", "r²SCAN relaxation of the host alone in the perfect supercell, with a search for lower electronic states, in our DFT code (576 atoms): 26 s on one H100.", "r²SCAN relaxation of the defect in the perfect supercell, with a search for lower electronic states, in our DFT code, 3 runs (576 atoms): 36 to 59 s each on one H100.", "HSE06 single point of the defect in the perfect supercell, with a search for lower electronic states, in our DFT code (576 atoms): 62 s on one H100.", "HSE06 single point of the host alone in the perfect supercell, with a search for lower electronic states, in our DFT code (576 atoms): 68 s on one H100.", "dielectric-dependent r²SCAN hybrid single point of the defect in the perfect supercell, with a search for lower electronic states, in our DFT code (576 atoms): 81 s on one H100.", "dielectric-dependent r²SCAN hybrid single point of the host alone in the perfect supercell, with a search for lower electronic states, in our DFT code (576 atoms): 78 s on one H100."]}